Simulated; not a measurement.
{"formula": "Ca2MgSn9", "space_group": "P4/mmm", "property": "Bader charges", "method": {"name": "r²SCAN, with Bader's analysis of the density", "program": "our DFT code", "known_error": "In our tests on over 100 crystals, our DFT code's and VASP's mean charges of an element differed by 0.01 e in the median, and by about 0.3 e at most, in perchlorates, where our DFT code's match a calculation with all the electrons."}, "notes": ["Sites are numbered by element in the order of the structure's list, and are given only where an element's atoms differ by 0.05 e or more.", "A Bader charge is not an oxidation state: in a salt it's usually smaller, and in an alloy it also counts how the atoms share the space.", "Our own script averages the atoms' charges, and gives any maximum of the density on a bond between two like atoms of a non-metal or metalloid to those atoms.", "Electrons between the atoms, as in an electride, count as an atom's unless the density has a maximum there.", "The values leave out spin–orbit coupling.", "The remaining notes are on the crystal's structure and ground state.", "r²SCAN puts grey tin, the reference for Sn, about 0.1 eV per atom too far below white tin, the metal (against the real difference in Mehl et al., arXiv:2010.07168). So a metal's formation energy can be about 0.1 eV too high for each Sn atom, as our fit to measured intermetallics also finds, with a wide scatter. That changes its energy above the hull only where elemental Sn is a competing phase."], "values": {"mean_charges_e": {"Ca": 1.33, "Mg": 1.52, "Sn": -0.47}, "charges_of_unlike_sites_e": {"Sn1": -0.39, "Sn2": -0.46, "Sn3": -0.47, "Sn4": -0.48}, "mean_basin_volumes_Å3": {"Ca": 14.5, "Mg": 8.0, "Sn": 30.9}}, "structure": {"cell": {"a": 4.731, "c": 14.089}, "sites": [["Ca", "2g", 0, 0, 0.333], ["Mg", "1a", 0, 0, 0], ["Sn", "1c", 0.5, 0.5, 0], ["Sn", "2e", 0, 0.5, 0.5], ["Sn", "2h", 0.5, 0.5, 0.3296], ["Sn", "4i", 0, 0.5, 0.1593]], "relaxed_in": "r²SCAN", "starting_structure": "a calculated one from the Alexandria database"}, "ground_state": {"method": "r²SCAN", "program": "our DFT code", "energy_above_hull_meV_per_atom": 107, "magnetic_order": "none"}, "run_times": {"this_property": ["Our DFT code, r²SCAN single point with Bader charges (12 atoms, 288 k-points): 34 s on 4 vCPUs (AMD EPYC)."]}}